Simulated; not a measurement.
{"formula": "Na4PbS4", "space_group": "P-42_1c", "property": "spin–orbit splittings at the band edges", "method": {"name": "r²SCAN with spin–orbit coupling", "program": "dft", "known_error": "In our tests on 11 semiconductors with no atom heavier than tellurium, r²SCAN's split-off energies were typically 5% under the measured ones (in Carrier and Wei, arXiv:cond-mat/0403409), while its gaps are usually too narrow, and its spin splittings have had only one test against measurement (Sakano et al., arXiv:1205.3005)."}, "notes": ["The bands, and so the gap, were made self-consistent with spin–orbit coupling, with no atom moved."], "caution": "The crystal's structure or ground state is in some doubt; see the notes after the results.", "structure": {"cell": {"a": 7.882, "c": 7.016}, "sites": [["Na", "8e", 0.0927, 0.3045, 0.4703], ["Pb", "2a", 0, 0, 0], ["S", "8e", 0.0992, 0.7523, 0.8059]], "relaxed_in": "r²SCAN", "starting_structure": "a calculated one from the Open Quantum Materials Database"}, "values": {"r²SCAN_gap_without_the_coupling_eV": 1.77, "r²SCAN_gap_with_the_coupling_eV": 1.79, "valence_top_at": "Γ", "conduction_bottom_at": "Γ", "valence_spin_splitting_meV": 0, "conduction_spin_splitting_meV": 0, "conduction_spin_splitting_coefficient_α_eV_Å": "under 0.05"}, "ground_state": {"method": "r²SCAN", "program": "dft", "energy_above_hull_meV_per_atom": 9, "magnetic_order": "none"}, "notes_on_the_results": {"notes": ["Without the coupling, neither edge is a threefold level that lies clear of the other bands, so no split-off energy is given.", "Spins at the valence edge: the band's two branches lie within 1 meV of each other. At Γ the level is fourfold, or nearly, so no one linear coefficient describes it.", "Spins at the conduction edge: the band's two branches lie within 1 meV of each other. Near Γ they have no splitting that is linear in k, or one with a coefficient under 0.05 eV Å.", "The remaining notes are on the crystal's structure and ground state.", "Spin–orbit coupling narrows the gap in r²SCAN little, if at all. In our tests on such compounds of Pb, Bi or Po, that gap was typically 20 to 30% narrower than HSE06's, which may itself be too wide."]}, "run_times": {"this_property": ["r²SCAN+SOC single point with band energies (18 atoms, 24 k-points, with a search for the band edges over many further k-points): 83 s on 16 vCPUs (Intel Xeon)."]}}